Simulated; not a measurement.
{"material": "amorphous Si₅₆N₂₅C₁₉ at 2.555 g/cm³", "family": "covalent amorphous films", "design": {"base": "Si", "second": "C", "second_percent": 19, "third": "N", "third_percent": 25, "fourth": null, "fourth_percent": 0, "packing": 95}, "nominal_atomic_percent": {"C": 19.0, "N": 25.0, "Si": 56.0}, "method": "One cell of this glass, which learned potentials quenched from the melt and DFT then relaxed. One cell's values scatter about the glass's. Springs hindered gas molecules from forming while it was hot, and where there is Si they also hinder any O from bonding to C or H. The density is an input. So fast a quench leaves far more dangling bonds than a real film has, and the composition may really crystallise or unmix. VASP then calculated the cells in r²SCAN+rVV10 at one k-point, without spin. A cell counts as relaxed if no force is over 0.15 eV/Å. A learned potential proposes how the ions follow a strain or a field, and directions in which it slides are pinned. That can leave one cell's modulus a fifth too high. The moduli are Voigt's averages, an upper bound. Neighbours are counted within 0.4 Å of the sum of their covalent radii but not across four-membered rings, and their means are over the atoms other than hydrogen. The mean bond length averages each kind of bond's median, and leaves out bonds to hydrogen. The formation energy is from the elements' crystals and molecules, whose runs had their own cutoff and k-meshes, with no correction. The electrons' responses are plain r²SCAN's. The spectrum is of independent electrons on a finer mesh, with the empty bands raised by HSE06's shift. The index is at 633 nm, from ε∞ in a finite field, with that spectrum's dispersion. A defect's absorption can pull a cell's index below √ε∞.", "check_against_measurements": {"summary": "Against measurements on deposited films, at their measured densities, this method's mean error, and its root-mean-square error in a change, were: Young's modulus 15% high and 31% (9 cases, and 4 with no value); index 31% high and 76% (10 cases, and 7 with no value); dielectric constant κ 4% low and 23% (13 cases, and 1 with no value). Over amorphous materials of all sorts, they were 1% high and 2% for 50 bond lengths, and 1% high and 13% for 53 coordination numbers. The index did no better than predicting no change. No formation energy or thermal conductivity was compared.", "properties": {"Young's modulus": {"bar": "missed, with an error in a change of 31%, against a bar of 22% and 143% for predicting no change", "least_change_taken_as_resolved": "37%"}, "dielectric constant κ": {"bar": "missed, with an error in a change of 23%, against a bar of 15% and 40% for predicting no change", "least_change_taken_as_resolved": "27%"}, "mean bond length": {"bar": "missed, with an error in a change of 2.7% among films, against a bar of 2% and 22% for predicting no change", "least_change_taken_as_resolved": "4%"}, "mean coordination number": {"bar": "missed, with an error in a change of 13% (15% among films), against a bar of 10% and 69% for predicting no change", "least_change_taken_as_resolved": "17%"}}, "failed": {"refractive index": "an error in a change of 76%, against a bar of 3.5% and 18% for predicting no change"}}, "atoms_in_the_cell": {"C": 19, "N": 26, "Si": 57}, "density_g_per_cm3": 2.555, "youngs_modulus_gpa": 192.998, "mean_coordination": 3.706, "mean_bond_length_angstrom": 1.942, "formation_energy_ev_per_atom": -0.278, "pressure_gpa": -6.625, "bulk_modulus_gpa": 104.794, "shear_modulus_gpa": 80.884, "failures": [], "structure_from_the_learned_potential": {"cubic_cell_side_angstrom": 11.254, "positions_angstrom": {"C": [[0.489, 1.767, 3.794], [10.323, 3.83, 4.942], [6.463, 5.379, 7.733], [1.029, 4.727, 2.851], [6.217, 1.831, 3.927], [8.94, 0.597, 5.053], [9.462, 0.198, 7.914], [7.985, 2.989, 6.686], [8.567, 7.982, 7.892], [6.175, 0.317, 6.715], [1.582, 1.846, 7.715], [7.787, 4.095, 3.493], [4.474, 2.874, 7.099], [8.884, 8.215, 1.009], [0.599, 10.912, 5.947], [0.324, 4.539, 9.546], [4.29, 1.623, 0.987], [7.525, 10.792, 2.308], [10.017, 3.7, 1.062]], "N": [[11.098, 9.016, 8.238], [3.209, 1.131, 5.258], [8.688, 5.785, 5.769], [6.967, 2.861, 0.945], [2.095, 1.96, 10.235], [5.144, 4.377, 2.363], [2.04, 3.718, 5.472], [10.88, 11.023, 10.601], [9.676, 6.043, 2.913], [6.4, 2.521, 9.131], [0.154, 6.411, 0.688], [5.784, 4.584, 5.091], [10.461, 9.96, 3.392], [9.021, 1.809, 2.596], [4.342, 0.628, 9.283], [0.591, 8.55, 10.922], [6.774, 6.672, 3.154], [3.608, 5.636, 6.696], [6.586, 8.094, 5.887], [1.799, 10.506, 8.9], [4.786, 10.611, 3.997], [8.407, 8.41, 3.699], [2.054, 10.34, 3.564], [8.365, 1.083, 10.712], [8.364, 3.868, 9.794], [10.56, 2.25, 9.602]], "Si": [[10.008, 3.706, 10.344], [3.46, 9.433, 4.1], [7.583, 6.799, 6.696], [0.009, 5.41, 7.863], [9.58, 9.581, 7.322], [3.815, 5.454, 2.061], [2.611, 0.815, 9.038], [8.083, 0.998, 6.705], [8.363, 3.249, 1.948], [0.504, 9.806, 9.781], [10.292, 1.958, 5.036], [7.873, 0.897, 3.511], [5.298, 1.596, 8.129], [2.088, 6.217, 3.574], [7.415, 2.545, 10.53], [4.999, 0.765, 4.972], [7.328, 3.778, 8.309], [6.747, 8.155, 4.14], [5.874, 9.875, 2.863], [2.081, 4.111, 1.393], [8.948, 9.549, 2.556], [3.636, 7.469, 0.722], [3.508, 9.041, 6.495], [6.928, 3.253, 4.965], [9.746, 0.752, 9.72], [3.296, 6.509, 9.899], [2.859, 2.448, 6.397], [0.747, 9.875, 2.522], [7.005, 8.469, 8.918], [5.901, 9.597, 6.985], [10.176, 7.406, 8.683], [7.393, 8.988, 11.171], [4.966, 0.387, 11.046], [2.503, 1.888, 0.685], [2.065, 5.381, 5.976], [10.354, 7.637, 11.103], [5.094, 9.316, 0.722], [6.249, 5.077, 3.491], [1.41, 9.842, 7.293], [1.715, 0.458, 4.574], [9.129, 5.049, 4.231], [8.406, 7.127, 2.546], [5.601, 6.53, 8.931], [11.207, 1.081, 6.989], [0.523, 0.316, 0.854], [7.337, 11.235, 0.363], [9.501, 4.335, 6.525], [1.351, 5.382, 10.812], [5.018, 4.573, 6.654], [3.7, 7.063, 7.673], [5.476, 2.671, 1.921], [1.34, 7.938, 1.214], [10.192, 10.369, 5.118], [0.805, 3.563, 4.264], [10.658, 1.912, 2.092], [10.805, 5.215, 1.89], [0.926, 2.74, 9.232]]}}, "structure_relaxed_by_dft": {"cubic_cell_side_angstrom": 11.254, "positions_angstrom": {"C": [[0.495, 1.786, 3.77], [10.333, 3.838, 4.926], [6.494, 5.379, 7.727], [1.06, 4.812, 2.874], [6.21, 1.807, 3.914], [8.94, 0.601, 5.043], [9.452, 0.201, 7.903], [8.007, 2.989, 6.681], [8.566, 7.98, 7.878], [6.165, 0.317, 6.712], [1.579, 1.848, 7.711], [7.794, 4.086, 3.494], [4.486, 2.855, 7.085], [8.873, 8.226, 0.998], [0.592, 10.903, 5.923], [0.316, 4.535, 9.558], [4.282, 1.653, 0.977], [7.502, 10.785, 2.296], [10.042, 3.705, 1.079]], "N": [[11.101, 9.026, 8.212], [3.201, 1.1, 5.258], [8.702, 5.782, 5.759], [6.97, 2.88, 0.943], [2.1, 1.977, 10.248], [5.168, 4.371, 2.364], [2.071, 3.709, 5.455], [10.847, 11.001, 10.593], [9.663, 6.051, 2.895], [6.414, 2.514, 9.111], [0.182, 6.44, 0.688], [5.798, 4.587, 5.094], [10.444, 9.978, 3.366], [9.015, 1.792, 2.576], [4.344, 0.641, 9.288], [0.603, 8.561, 10.869], [6.77, 6.681, 3.156], [3.619, 5.618, 6.769], [6.565, 8.083, 5.892], [1.802, 10.532, 8.879], [4.745, 10.562, 3.99], [8.398, 8.43, 3.708], [2.012, 10.304, 3.556], [8.344, 1.078, 10.715], [8.366, 3.868, 9.81], [10.549, 2.235, 9.603]], "Si": [[10.01, 3.692, 10.363], [3.378, 9.455, 4.205], [7.59, 6.778, 6.693], [11.247, 5.392, 7.878], [9.565, 9.597, 7.315], [3.823, 5.401, 2.085], [2.611, 0.842, 9.041], [8.083, 1.011, 6.697], [8.37, 3.246, 1.943], [0.505, 9.829, 9.746], [10.283, 1.97, 5.007], [7.871, 0.885, 3.508], [5.312, 1.579, 8.116], [2.216, 6.236, 3.7], [7.399, 2.55, 10.534], [4.999, 0.747, 4.976], [7.349, 3.778, 8.308], [6.747, 8.159, 4.15], [5.868, 9.864, 2.848], [2.073, 4.097, 1.409], [8.931, 9.561, 2.548], [3.643, 7.453, 0.763], [3.526, 9.034, 6.547], [6.928, 3.235, 4.958], [9.72, 0.745, 9.712], [3.287, 6.52, 9.933], [2.867, 2.433, 6.389], [0.707, 9.872, 2.495], [7.015, 8.456, 8.93], [5.918, 9.594, 6.997], [10.182, 7.405, 8.661], [7.38, 8.994, 11.173], [4.951, 0.408, 11.046], [2.481, 1.872, 0.708], [2.091, 5.348, 6.02], [10.349, 7.647, 11.08], [5.06, 9.332, 0.704], [6.27, 5.078, 3.496], [1.417, 9.86, 7.279], [1.693, 0.468, 4.549], [9.127, 5.055, 4.219], [8.399, 7.143, 2.544], [5.628, 6.512, 8.951], [11.199, 1.078, 6.978], [0.494, 0.32, 0.835], [7.311, 11.24, 0.372], [9.504, 4.326, 6.516], [1.368, 5.359, 10.825], [5.039, 4.562, 6.661], [3.738, 7.06, 7.728], [5.494, 2.657, 1.94], [1.345, 7.987, 1.122], [10.175, 10.359, 5.099], [0.815, 3.585, 4.255], [10.654, 1.922, 2.084], [10.821, 5.239, 1.9], [0.916, 2.733, 9.241]]}}, "run_times": ["melt and quenches on learned NEPs in LAMMPS, and an anneal on PET-MAD-S 1.6, 6 runs (98 to 102 atoms): 4,463 to 6,214 s each on 4 vCPUs (AMD EPYC).", "r²SCAN+rVV10 relaxation in VASP, 6 runs (98 to 102 atoms): 349 to 923 s each on 16 vCPUs (AMD EPYC, Intel Xeon).", "r²SCAN response to a field in VASP, 4 runs (98 to 102 atoms): 1,440 to 2,476 s each on 16 vCPUs (AMD EPYC, Intel Xeon).", "r²SCAN+rVV10 force constants in VASP, 4 runs (98 to 102 atoms): 389 to 1,242 s each on 16 vCPUs (AMD EPYC, Intel Xeon).", "r²SCAN+rVV10 elastic constants in VASP, 6 runs (98 to 102 atoms): 606 to 2,170 s each on 16 vCPUs (AMD EPYC, Intel Xeon).", "HSE06 levels in VASP, 4 runs (98 to 102 atoms): 83 to 123 s each on 16 vCPUs (AMD EPYC, Intel Xeon).", "r²SCAN optical spectrum in VASP, 4 runs (98 to 102 atoms): 357 to 694 s each on 16 vCPUs (AMD EPYC, Intel Xeon).", "r²SCAN response to a field in VASP (again, by damped steps, as the Born charges had missed their sum rule) (98 atoms): 3,071 s on 16 vCPUs (AMD EPYC)."]}